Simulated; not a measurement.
{"formula": "CaLa2O2", "space_group": "I4/mmm", "property": "orbital make-up of the electronic states", "method": {"name": "r²SCAN+rVV10, with Löwdin's projections of the states", "program": "our DFT code", "known_error": "In our tests on 61 crystals, our DFT code and VASP agreed within 0.05 eV on a centre and 1 point on a share nine times in ten, but another choice of orbitals often changes a share by 10 to 60% of itself, and typically moves a centre by 0.1 eV, or by 0.3 for an early metal's d and 0.7 for a metal's p."}, "notes": ["Our DFT code projects the states on free atoms' orbitals, made orthogonal by Löwdin's method, and our own script averages over energy, so counts and shares are approximate.", "A shell's centre is the mean energy of the middle 80% of its filled states, over all its element's atoms, and its marks are the means around their 10% and 90% points. Its count includes its share of the bonds, so a formally empty shell has one too.", "What a shell has below the lowest energy that is counted, as in the 2s bands of N, O and F, is left out, so its count can be short.", "Energies are from the Fermi level, and states are counted down to −12 eV. A shell may have gaps between its marks, so its centre is a mean and needn't be a level. Weight in a distant band can pull a mark far out, and the centre too.", "Densities of states are of both spins, and are converged to about 5%, except beside narrow peaks and in dips. Those at the Fermi level are averaged over about 0.1 eV, so beside a steep edge they take in its tail.", "The rest of the states lies in shells that aren't named, such as most elements' outer s, or in no orbital, as between the atoms. Most metals' empty p shells aren't projected on, so their neighbours' counts and shares take in part of that weight.", "The empty d shell of Ca is projected on for the shares, and not for the counts.", "The d shells of Ca and La are wide enough to take in part of the neighbours' states, so their weight in the filled states and at the Fermi level can be too high.", "The f shell of La is empty in the free atom, so its count is mixed in from other states, and its weight in the filled states and at the Fermi level depends much on the projection.", "The remaining notes are on the crystal's structure and ground state.", "Without a U, r²SCAN+rVV10 can turn an insulating oxide or halide with moments into a metal.", "r²SCAN+rVV10 can give a metal moments that are too large, or that the real one lacks, and can choose the wrong order."], "values": {"filled_shells": {"La 5d": {"electrons_per_atom": 1.5, "centre_eV": -3.88, "lower_mark_eV": -5.8, "upper_mark_eV": -0.4}, "La 4f": {"electrons_per_atom": 0.2, "centre_eV": -4.26, "lower_mark_eV": -5.7, "upper_mark_eV": -0.4}, "O 2p": {"electrons_per_atom": 4.7, "centre_eV": -5.31, "lower_mark_eV": -5.9, "upper_mark_eV": -4.5}}, "states_at_the_fermi_level_per_eV_per_atom": 0.51, "mean_states_per_eV_per_atom_in_ranges_from_the_fermi_level": {"−1.5 to 0 eV": 0.36, "−0.3 to 0 eV": 0.43, "0 to 0.3 eV": 0.76, "0 to 1.5 eV": 0.99}, "shares_at_the_fermi_level_percent": {"La 5d": 31, "Ca 3d": 30, "La 4f": 5, "O 2p": 3, "the rest": 31}, "states_at_the_fermi_level_per_eV_per_atom_of_its_element": {"Ca 3d": 0.76, "La 5d": 0.4, "La 4f": 0.065, "O 2p": 0.034}}, "structure": {"cell": {"a": 4.146, "c": 17.468}, "sites": [["Ca", "2a", 0, 0, 0], ["La", "4e", 0, 0, 0.3165], ["O", "4d", 0, 0.5, 0.25]], "relaxed_in": "r²SCAN+rVV10", "starting_structure": "a calculated one from the Alexandria database"}, "ground_state": {"method": "r²SCAN+rVV10", "program": "our DFT code", "energy_above_hull_meV_per_atom": 123, "magnetic_order": "ferromagnetic"}, "notes_on_the_results": {"notes": ["Within 1.5 eV of the Fermi level the density of states, per eV and atom and averaged over about 0.1 eV, is highest (1.28) at +0.95 eV. Within 1.5 eV of the Fermi level it is lowest (0.20) at −1.45 eV."]}, "run_times": {"this_property": ["Our DFT code, r²SCAN+rVV10 single point with density of states, 2 runs (5 atoms, 9×9×9 k-mesh, 16×16×16 k-mesh for the density of states, spin-polarised): 39 to 44 s each on 16 vCPUs (AMD EPYC).", "Of these, the runs added for the analysis of the shells (methods run: r²SCAN+rVV10) used 10 vCPU-minutes.", "Of these, the runs added for the analysis of the Fermi level (methods run: r²SCAN+rVV10) used 12 vCPU-minutes.", "A calculation may also rest on runs that weren't added for it."]}}